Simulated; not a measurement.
{"formula": "Re", "space_group": "P6_3/mmc", "property": "the elastic constants, and the bulk, shear and Young's moduli", "method": {"name": "small strains, starting from the crystal as relaxed in PBE+D3", "program": "our DFT code", "run_in": "PBE+D3", "as_run": ["Our DFT code strained the relaxed crystal, in PBE+D3."], "in_general": "The cell is strained slightly along each independent direction, its atoms are relaxed, and the elastic constants are read from the stresses, in the ground state's own method and magnetic order. The moduli are Hill's means for a dense polycrystal at 0 K. They say how a perfect crystal gives at first, and nothing of when it yields or breaks. Our DFT code, VASP or ABINIT gives the forces and stresses, and our own scripts fit the constants to them. Outside our DFT code they also relax the atoms, and they correct VASP's stress for its cutoff."}, "notes": ["Our DFT code strained the relaxed crystal, in PBE+D3."], "structure": {"cell": {"a": 2.757, "c": 4.455}, "sites": [["Re", "2c", "1/3", "2/3", 0.25]], "relaxed_in": "PBE+D3", "starting_structure": "a measured one from the Crystallography Open Database"}, "values": {"bulk_modulus_in_GPa": 385, "shear_modulus_in_GPa": 185, "Young's_modulus_in_GPa": 479}, "notes_on_the_results": {"notes": ["Elastic constants in GPa (atoms relaxed under strains of about 2%, x along a and y in the plane of a and b): C₁₁ = 648, C₁₂ = 283, C₁₃ = 223, C₃₃ = 708, C₄₄ = 165.", "A polycrystal, by Hill's mean: bulk modulus 385 GPa, shear modulus 185 GPa, Young's modulus 479 GPa, Poisson's ratio 0.29."]}, "run_times": {"this_calculation": ["Our DFT code, PBE+D3 relaxation in a fixed cell for the elastic constants, 2 runs (2 atoms, 16,200 k-points, 1 step): 4 to 10 s each on 4 vCPUs.", "Our DFT code, PBE+D3 relaxation in a fixed cell for the elastic constants, 2 runs (2 atoms, 16,200 k-points): 62 s (7 steps) and 2.5 min (9 steps) on 16 vCPUs (Intel Xeon).", "Together these used 57 vCPU-minutes."]}}